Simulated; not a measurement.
{"material": "amorphous Ga₂₆Ge₁₂Se₆₂", "nominal_atomic_percent": {"Ga": 26.0, "Ge": 12.0, "Se": 62.0}, "how_its_cells_were_made": "A learned potential (a NEP) cooled 6 melts of about 100 atoms (starting temperature 1200 K) at 0.7 K/ps, under 0.3 GPa, and another, PET-MAD, annealed them. VASP, in r²SCAN+rVV10 without spin, then relaxed each glass's atoms and volume at 0 K. The melts were cooled under a load, which was chosen to bring six trial glasses near their measured densities. So fast a quench leaves more disorder than a real glass has, and the composition may really crystallise or unmix.", "cell": "Number 3 of 6. One cell's values scatter about the glass's.", "atoms_in_the_cell": {"Ga": 26, "Ge": 12, "Se": 62}, "structure": {"method": "A learned potential's quench, last relaxed in r²SCAN+rVV10 by our DFT code.", "cubic_cell_side_angstrom": 14.043, "positions_angstrom": {"Ga": [[8.76, 7.79, 13.97], [6.12, 13.28, 0.51], [12.67, 8.41, 14.01], [12.51, 2.37, 12.3], [12.62, 2.64, 1.39], [10.1, 6.01, 6.77], [10.97, 9.59, 11.69], [8.16, 2.44, 0.83], [1.3, 6.53, 7.39], [11.54, 11.62, 3.97], [1.06, 10.9, 4.3], [6.4, 6.0, 2.03], [10.6, 5.15, 0.42], [6.97, 4.37, 12.72], [6.19, 7.34, 4.89], [7.32, 4.41, 5.38], [6.36, 10.21, 7.86], [6.06, 0.86, 11.62], [9.25, 12.93, 6.48], [4.3, 4.84, 5.12], [2.3, 13.68, 6.42], [0.64, 10.28, 12.58], [1.47, 4.3, 10.13], [8.83, 11.42, 9.77], [13.84, 7.08, 10.64], [4.16, 13.03, 2.99]], "Ge": [[10.87, 0.37, 9.81], [3.88, 11.05, 13.17], [13.22, 7.7, 4.74], [0.79, 4.59, 3.64], [4.2, 10.59, 5.75], [4.82, 3.18, 10.33], [0.53, 1.0, 9.17], [0.76, 0.32, 3.17], [9.45, 8.35, 8.63], [12.6, 13.86, 6.79], [2.72, 7.98, 10.53], [8.16, 12.63, 2.91]], "Se": [[6.12, 3.88, 0.93], [13.7, 2.15, 7.39], [6.57, 7.95, 0.74], [9.72, 10.93, 2.58], [6.06, 11.49, 2.22], [1.79, 12.3, 2.41], [1.99, 12.18, 12.24], [4.54, 0.72, 1.47], [0.58, 6.83, 2.98], [5.61, 2.93, 4.64], [2.15, 1.34, 4.73], [0.13, 8.48, 6.72], [4.03, 10.63, 8.09], [8.25, 0.08, 4.68], [9.04, 5.69, 12.69], [12.49, 13.92, 3.78], [11.87, 7.31, 11.92], [11.04, 2.62, 10.46], [9.18, 8.23, 6.34], [10.19, 6.25, 9.18], [1.93, 4.61, 5.85], [6.45, 9.73, 5.42], [10.99, 11.36, 6.26], [1.73, 6.07, 11.83], [3.16, 3.51, 8.7], [12.37, 10.8, 13.22], [12.19, 0.75, 14.02], [2.36, 3.65, 2.08], [6.01, 12.55, 12.28], [10.85, 7.44, 1.38], [5.82, 5.9, 6.77], [5.7, 5.3, 10.97], [11.72, 5.98, 4.99], [4.11, 2.05, 12.28], [4.39, 6.57, 3.35], [7.46, 9.23, 9.79], [13.0, 13.24, 9.63], [0.72, 11.9, 6.4], [8.89, 9.81, 12.77], [2.9, 9.39, 4.27], [7.46, 12.39, 8.04], [13.71, 5.4, 8.87], [0.99, 8.56, 0.15], [9.5, 13.13, 11.28], [9.31, 3.8, 6.4], [2.57, 13.94, 8.79], [8.42, 14.02, 0.95], [4.51, 12.94, 5.4], [12.93, 3.22, 3.72], [12.82, 4.42, 13.73], [6.34, 1.63, 9.38], [0.71, 9.31, 10.2], [8.07, 2.2, 12.47], [1.08, 1.85, 1.22], [13.1, 9.82, 3.35], [9.94, 3.48, 2.02], [10.96, 10.17, 9.31], [4.37, 8.91, 11.87], [0.77, 2.22, 11.3], [8.06, 6.24, 3.77], [3.36, 7.13, 8.46], [10.12, 0.84, 7.61]]}}, "density": {"method": "The volume that VASP's r²SCAN+rVV10 gave after the learned potential's quench.", "known_error": "It was about 4% under the measured density in 32 chalcogenide glasses and films.", "g_per_cm3": 4.55}, "thermal_conductivity": {"method": "Calculated by the harmonic theory of Allen and Feldman, in r²SCAN+rVV10 without spin, by our plane-wave PAW DFT code. That relaxed the cell's atoms again at its volume, to 0.003 eV/Å, and found its force constants by perturbation theory, at 420 eV and Γ. They were interpolated to 4×4×4 wavevectors, with the long-ranged forces of the Born charges. A mode's diffusivity sums its couplings to the others by the heat flux, and we gave that sum's delta function a Gaussian's standard deviation of 0.47 meV, which is four spacings of the lower half of the modes. The modes have Bose–Einstein statistics, and the structure is frozen at every temperature. Anharmonicity, the long free paths of sound waves, any electrons' heat and a film's interfaces are left out.", "known_error": "It usually reads low, and it failed its check on changes. For about 35 chalcogenide glasses and films at room temperature, it gave a median of about 0.75 of the measured value, and 0.6 to 1.15 for eight in ten. Most bulk selenides read about 0.7, as did Ge₂Sb₂Te₅, the best-measured film, while one laboratory's films and two Te-rich glasses mostly read high. It followed the changes among bulk Ge–Ga–Se glasses, but among like tellurides it did worse than assuming none. Other temperatures are unchecked, and many such glasses soften or crystallise below 600 K.", "at_300_k_w_per_m_k": 0.183, "along_x_y_and_z_at_300_k_w_per_m_k": [0.209, 0.182, 0.16], "by_temperature_w_per_m_k": {"100 K": 0.156, "150 K": 0.171, "200 K": 0.178, "250 K": 0.181, "300 K": 0.183, "400 K": 0.186, "500 K": 0.187, "600 K": 0.187}}, "dielectric_response": {"method": "Perturbation theory in r²SCAN+rVV10 by our DFT code, on one shifted k-point, with the ions' part from the harmonic modes at Γ. One soft mode can dominate that part in a cell.", "known_error": "These weren't checked against measurements, and defect levels in a quenched cell's gap can inflate them. In 99 chalcogenide cells the electronic constant was a median 6% above that of a method in VASP, and the static one 9%.", "electronic_dielectric_constant": 6.49, "static_dielectric_constant": 11.5, "mean_born_charges_e": {"Ga": 2.37, "Ge": 2.48, "Se": -1.47}}, "run_times": ["r²SCAN+rVV10 relaxation, perturbation theory with a field and Allen–Feldman sums in our DFT code (100 atoms): 3,568 s on 16 vCPUs (AMD EPYC)."]}